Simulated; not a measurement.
{"formula": "Cs2KRh(CN)6", "space_group": "P2_1/c", "property": "refractive index and optical absorption", "method": {"name": "r²SCAN by independent particles, moved to HSE06's gap, without excitons, local fields, phonons or spin–orbit coupling", "program": "dft", "known_error": "In our tests on 54 crystals with direct gaps over 1.2 eV, it missed the refractive index measured below the gap by 3% on average, while Abbe numbers were about a quarter too high, and absorption near the edge was often only half the measured."}, "notes": ["If this gap lies between the filled and the empty d levels of Rh, excitations within that shell can absorb light far below it.", "The onsets share the error of HSE06's gap. In our tests on 13 compounds of Ru, Rh or Os without moments, to which it gave under 2.3 eV, HSE06's gap was always wider than the measured one, by 0.35 eV on average.", "Coordinates of k are in the reciprocal axes of the conventional cell.", "The remaining notes are on the crystal's structure and ground state.", "The gap in r²SCAN is typically 20 to 30% too narrow, by our tests."], "caution": "Some of these results are doubtful; see the notes after them.", "values": {"refractive_index_at_long_wavelengths": 1.6, "electronic_permittivity": 2.57, "refractive_index_at_589_nm": 1.62, "birefringence_at_long_wavelengths": 0.008, "birefringence_at_589_nm": 0.008, "abbe_number": 47, "onset_of_direct_absorption_at_1_per_μm_eV": 7.21, "onset_above_band_gap_eV": 0.05, "onset_of_direct_absorption_at_10_per_μm_eV": 7.85, "direct_absorption_at_589_nm_per_μm": 0, "efficiency_of_an_ideal_solar_cell_0.5_μm_thick_by_direct_absorption_percent": 0.0}, "structure": {"cell": {"a": 7.741, "b": 8.268, "c": 13.523, "beta": 124.19}, "sites": [["Cs", "4e", 0.2225, 0.0741, 0.748], ["K", "2a", 0, 0, 0], ["Rh", "2d", 0.5, 0, 0.5], ["C", "4e", 0.2537, 0.1315, 0.465], ["C", "4e", 0.3265, 0.7018, 0.9548], ["C", "4e", 0.4103, 0.0261, 0.33], ["N", "4e", 0.108, 0.2059, 0.4421], ["N", "4e", 0.2234, 0.6828, 0.4276], ["N", "4e", 0.3594, 0.0451, 0.232]], "relaxed_in": "r²SCAN", "starting_structure": "a calculated one from the Open Quantum Materials Database"}, "ground_state": {"method": "r²SCAN", "program": "dft", "energy_above_hull_meV_per_atom": 1, "magnetic_order": "none"}, "notes_on_the_results": {"notes": ["Every transition is moved up by 1.34 eV, which makes the least direct gap 7.17 eV, as in HSE06. That is also its band gap, to within 0.02 eV.", "The transition across r²SCAN's least direct gap, at the zone-boundary point k = (0.5, 0.5, −0.5), is forbidden or nearly so: its Kane energy 2|p|²/m is under 0.01 eV. The first transition at that point whose mean Kane energy is 1 eV or more lies 0.77 eV higher.", "The polarisations' onsets lie close together: their spread, from where one reaches 1 per μm to where all do, is 0.03 eV.", "Up to 14 eV, the mean ε₂, smoothed, has 6 peaks, of which the lowest in energy and the most prominent are 10 at 8.1 eV, 4.7 at 8.8 eV, 5.2 at 9.2 eV and 4.8 at 9.9 eV.", "Spin–orbit coupling, which is left out, narrows the band gap by 0.06 eV, and may move the onsets by as much."]}, "run_times": {"this_property": ["HSE06 single point with band energies (32 atoms, 8 k-points, bands at 2 k-points): 4.3 min on 32 vCPUs (Intel Xeon).", "r²SCAN single point with independent-particle optics, 2 runs (32 atoms, 24 k-points): 12 s (1 k-point for the optics, 96 empty bands) and 4.8 min (154 empty bands) on 16 vCPUs (AMD EPYC).", "Together these used 3.6 vCPU-hours."]}}